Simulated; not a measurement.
{"formula": "CsYZnTe2Se", "space_group": "Cmcm", "property": "effective masses", "method": {"name": "r²SCAN+rVV10 without spin–orbit coupling or phonons, as the bare bands' conductivity masses, averaged over each edge's carriers at 300 K", "program": "The DFT code and BoltzTraP2 26.3.1", "known_error": "In our tests against HSE06 with spin–orbit coupling, r²SCAN's mean masses were 8% off for the electrons of 12 semiconductors and 13% off for the holes of nine, which were mostly too light."}, "notes": ["A carrier's mass is the harmonic mean over directions.", "The distance to the next band is the least at one k-point, among the states within 0.1 eV of the edge.", "Spin–orbit coupling on its heavy atoms can change the masses markedly.", "The remaining notes are on the crystal's structure and ground state.", "The gap in r²SCAN+rVV10 is typically 20 to 30% too narrow, by our tests.", "With spin–orbit coupling a gap in r²SCAN+rVV10 is usually too narrow, so it needn't be nearer the real one than the gap without."], "structure": {"cell": {"a": 4.298, "b": 16.381, "c": 11.215}, "sites": [["Cs", "4c", 0, 0.2696, 0.25], ["Y", "4a", 0, 0, 0], ["Zn", "4c", 0, 0.5421, 0.25], ["Te", "8f", 0, 0.3717, 0.5535], ["Se", "4c", 0, 0.9544, 0.25]], "relaxed_in": "r²SCAN+rVV10", "starting_structure": "a calculated one from the Open Quantum Materials Database"}, "values": {"electron_mass_mₑ": 0.53, "electron_masses_by_direction_mₑ": {"along a": 0.26, "along c": 0.73, "along b": 2.1}, "electron_density_of_states_mass_mₑ": 0.64, "effective_density_of_conduction_states_at_300_K_per_cm3": 1.3e+19, "conduction_bottom_at": "Γ", "distance_to_the_next_conduction_band_eV": 0.32, "hole_mass_mₑ": 0.5, "hole_masses_by_direction_mₑ": {"along a": 0.19, "along b": 2.2, "along c": 5.0}, "hole_density_of_states_mass_mₑ": 1.1, "effective_density_of_valence_states_at_300_K_per_cm3": 3e+19, "valence_top_at": "Γ", "distance_to_the_next_valence_band_eV": 0.0}, "ground_state": {"method": "r²SCAN+rVV10", "program": "dft", "energy_above_hull_meV_per_atom": 4, "magnetic_order": "none"}, "run_times": {"this_property": ["r²SCAN+rVV10 single point with band energies, 6 runs (12 atoms, 24 k-points): from 15 s (bands at 34 k-points) to 34 s (bands at 320 k-points) on 16 vCPUs (Intel Xeon), summing to 2.4 min.", "BoltzTraP2, band interpolation and Boltzmann transport (12 atoms, 6 bands, 593 irreducible k-points): 15 s on 4 vCPUs (AMD EPYC).", "Together these used 39 vCPU-minutes."]}}